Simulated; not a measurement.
{"formula": "Ba2MnTiO6", "space_group": "R-3m", "property": "band gap and magnetic moments under pressure", "method": {"name": "r²SCAN+U (U = 1.7 eV on Mn and 1.4 eV on Ti), from cells of slightly less and more volume with the shape and atoms relaxed, at 0 K", "program": "dft", "known_error": "In our tests of r²SCAN on nine mostly stiff crystals without moments, the gap's dE/d ln V was on average 1.0 eV from the measured one and its dE/dP 7 meV per GPa, though a soft crystal's error per GPa can be many times that, and those tests say nothing of a magnet's slopes."}, "notes": ["The remaining notes are on the crystal's structure and ground state.", "In our tests on oxides, the gap in r²SCAN with a U missed measured ones by 0.5 eV on average, and was about as often too wide as too narrow.", "r²SCAN+U can choose the wrong magnetic order, or give one to a crystal that really has none."], "caution": "The crystal's structure or ground state is in some doubt; see the notes after the results.", "values": {"gap_slope_with_pressure_meV_per_GPa": 47.9, "gap_slope_with_log_volume_eV": -6.69, "least_direct_gap_slope_with_log_volume_eV": -6.59, "log_moment_slope_with_log_volume": 0.48, "hydrostatic_bulk_modulus_GPa": 140}, "structure": {"cell": {"a": 5.694, "c": 27.866}, "sites": [["Ba", "6c", 0, 0, 0.1296], ["Ba", "6c", 0, 0, 0.2849], ["Mn", "3a", 0, 0, 0], ["Mn", "3b", 0, 0, 0.5], ["Ti", "6c", 0, 0, 0.4069], ["O", "18h", 0.1484, 0.8516, 0.4566], ["O", "18h", 0.1629, 0.8371, 0.039]], "relaxed_in": "r²SCAN+U (U = 1.7 eV on Mn and 1.4 eV on Ti)", "starting_structure": "a calculated one from the Materials Project"}, "ground_state": {"method": "r²SCAN+U", "program": "dft", "energy_above_hull_meV_per_atom": 26, "band_gap_eV": 1.92, "magnetic_order": "antiferromagnetic"}, "notes_on_the_results": {"notes": ["With 2% less and more volume (steps of 0.02 in ln V), and the shape and atoms relaxed, in the same magnetic order, the pressure changes by +2.93 and −2.66 GPa, which is a bulk modulus of 140 GPa. Each 1% of volume changes a by 0.35% and c by 0.30%.", "The r²SCAN+U gap changes by +134 meV when squeezed and by −133 meV when stretched, so dE/d ln V is −6.69 eV and dE/dP is 47.9 meV per GPa.", "The least direct gap changes by +132 meV when squeezed and by −131 meV when stretched, so its dE/d ln V is −6.59 eV and its dE/dP is 47.1 meV per GPa.", "The integral of the spin density's size, which is 0.34 μB per atom, changes by −0.92% when squeezed and by +1.01% when stretched, so d ln m/d ln V is 0.48.", "The remaining notes are on the crystal's structure and ground state.", "The crystal lies 26 meV per atom above another structure of this formula, one from our own calculations in space group R3m."]}, "run_times": {"this_property": ["r²SCAN+U relaxation in a fixed cell, 7 runs (40 atoms, 80 k-points, spin-polarised): from 43 s (2 steps) to 85 s (5 steps) on 16 vCPUs (AMD EPYC), summing to 7.4 min.", "r²SCAN+U single point with band energies, 3 runs (40 atoms, 80 k-points, spin-polarised): from 36 s (bands at 27 k-points) to 46 s (bands at 36 k-points) on 16 vCPUs (AMD EPYC), summing to 2.1 min.", "Together these used 2.5 vCPU-hours."]}}